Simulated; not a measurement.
{"material": "amorphous La₆₆Si₁₅Hf₁₃Ba₆ oxide", "family": "amorphous high-κ oxides", "design": {"base": "La", "second": "Si", "second_percent": 15, "third": "Ba", "third_percent": 6, "fourth": "Hf", "fourth_percent": 13, "nitrogen": 0}, "nominal_atomic_percent": {"Ba": 2.3, "Hf": 4.98, "La": 25.29, "O": 61.69, "Si": 5.75}, "method": "One cell of this glass, which learned potentials quenched from the melt and DFT then relaxed. One cell's values scatter about the glass's. Springs kept the hot anions from pairing. So fast a quench leaves more disorder than a real glass has, and the composition may really crystallise or unmix. VASP then calculated the cells in r²SCAN+rVV10 at one k-point, without spin. A cell counts as relaxed if no force is over 0.15 eV/Å. A learned potential proposes how the ions follow a strain or a field, and directions in which it slides are pinned. That can leave one cell's modulus a fifth too high. The moduli are Voigt's averages, an upper bound. Neighbours are counted within 1.32 times the cation's usual distance to its three nearest anions, and their means are over the cations. The mean bond length averages each kind of bond's median. The formation energy is from the elements' crystals and molecules, whose runs had their own cutoff and k-meshes, with no correction. The electrons' responses are plain r²SCAN's. The spectrum is of independent electrons on a finer mesh, with the empty bands raised by HSE06's shift. Tauc's line is fitted where α is 30,000 to 200,000 per cm, and no gap is given where it ends well below the cells' lowest transitions. The index is at 633 nm, from ε∞ in a finite field, with that spectrum's dispersion.", "check_against_measurements": {"summary": "Against measurements on dense films and bulk glasses of oxides and oxynitrides, this method's mean error, and its root-mean-square error in a change, were: density 1% low and 5% (45 cases); Young's modulus 18% low and 21% (29 cases); index 1% high and 3% (34 cases); dielectric constant κ 3% low and 37% (76 cases); Tauc gap 13% low and 23% (31 cases, and 1 with no value). Over amorphous materials of all sorts, they were 1% high and 2% for 50 bond lengths, and 1% high and 13% for 53 coordination numbers. No formation energy or thermal conductivity was compared.", "properties": {"density": {"bar": "met", "least_change_taken_as_resolved": "12%"}, "Young's modulus": {"bar": "missed, with an error in a change of 21% (23% among films), against a bar of 11% and 64% for predicting no change", "least_change_taken_as_resolved": "26%"}, "refractive index": {"bar": "missed, with an error in a change of 4.1% among films, against a bar of 3.5% and 19% for predicting no change", "least_change_taken_as_resolved": "7%"}, "dielectric constant κ": {"bar": "missed, with an error in a change of 37% (45% among films), against a bar of 15% and 90% for predicting no change", "least_change_taken_as_resolved": "57%"}, "Tauc gap": {"bar": "missed, with an error in a change of 23%, against a bar of 9% and 39% for predicting no change", "least_change_taken_as_resolved": "26%"}, "mean bond length": {"bar": "missed, with an error in a change of 2.7% among films, against a bar of 2% and 22% for predicting no change", "least_change_taken_as_resolved": "4%"}, "mean coordination number": {"bar": "missed, with an error in a change of 13% (15% among films), against a bar of 10% and 69% for predicting no change", "least_change_taken_as_resolved": "17%"}}}, "known_limit": "In the comparison with measurements, five of nine films with much La or Zr had a calculated κ of 1.6 to 1.8 times the measured one, though two of LaLuO₃ had a third too little. So a rise in κ that comes from adding either may not be real.", "atoms_in_the_cell": {"Ba": 3, "Hf": 5, "La": 26, "O": 64, "Si": 6}, "density_g_per_cm3": 6.178, "youngs_modulus_gpa": 86.972, "mean_coordination": 6.375, "mean_bond_length_angstrom": 2.397, "formation_energy_ev_per_atom": -3.629, "static_dielectric_constant": 23.765, "refractive_index": 1.986, "tauc_gap_ev": 5.302, "bulk_modulus_gpa": 65.48, "shear_modulus_gpa": 34.01, "electronic_dielectric_constant": 3.84, "hse06_gap_between_levels_at_gamma_ev": 5.195, "failures": [], "structure_from_the_learned_potential": {"cubic_cell_side_angstrom": 11.77, "positions_angstrom": {"Ba": [[10.556, 11.274, 11.696], [10.235, 1.809, 8.687], [5.129, 0.158, 1.156]], "Hf": [[9.432, 5.266, 9.597], [8.002, 11.282, 7.366], [3.904, 4.161, 0.788], [1.712, 11.746, 7.773], [4.789, 3.491, 3.696]], "La": [[4.216, 7.441, 0.128], [9.934, 5.213, 3.646], [11.382, 5.947, 6.742], [1.346, 2.842, 5.804], [7.747, 1.805, 2.773], [10.828, 11.058, 5.6], [7.881, 8.562, 10.304], [7.178, 3.201, 11.212], [5.877, 5.725, 9.183], [2.043, 1.134, 2.6], [5.065, 11.68, 4.879], [2.251, 8.856, 5.293], [5.107, 9.187, 7.791], [10.895, 7.234, 0.691], [4.683, 1.451, 8.318], [5.195, 7.286, 3.982], [2.516, 10.566, 10.612], [7.325, 3.689, 6.42], [8.278, 7.722, 6.465], [1.25, 4.724, 9.716], [11.137, 9.047, 8.565], [1.87, 5.624, 3.027], [10.724, 3.476, 0.677], [3.824, 5.36, 6.583], [7.183, 5.953, 1.404], [8.18, 9.643, 3.176]], "O": [[10.667, 8.193, 6.327], [3.483, 10.789, 8.592], [0.209, 1.264, 4.232], [10.489, 9.606, 2.006], [2.514, 8.296, 10.204], [5.997, 7.851, 1.722], [8.306, 3.82, 1.473], [5.245, 3.634, 7.719], [4.525, 9.377, 5.402], [2.559, 3.331, 2.077], [4.017, 1.523, 3.631], [5.927, 11.544, 7.161], [5.452, 5.098, 11.505], [5.59, 7.923, 9.993], [1.013, 10.159, 6.836], [9.618, 0.243, 3.452], [0.639, 2.56, 10.846], [5.682, 4.926, 4.923], [9.331, 3.336, 10.639], [2.63, 5.704, 0.485], [1.313, 9.813, 1.549], [5.493, 2.893, 1.623], [1.721, 4.43, 7.399], [6.871, 10.484, 11.405], [3.06, 0.981, 6.596], [9.996, 10.901, 7.711], [0.572, 10.994, 9.528], [5.919, 6.896, 7.154], [3.147, 3.888, 4.799], [8.371, 11.753, 9.592], [9.96, 2.803, 3.318], [10.861, 4.42, 8.405], [9.398, 7.048, 8.627], [8.385, 10.364, 5.571], [10.186, 8.93, 10.828], [0.272, 1.127, 7.034], [4.537, 5.264, 2.496], [3.222, 3.171, 10.856], [6.05, 1.1, 10.391], [0.345, 7.701, 2.849], [11.029, 5.46, 10.94], [2.928, 6.709, 4.915], [6.642, 11.381, 3.107], [9.099, 5.41, 5.84], [3.145, 8.103, 2.616], [3.003, 7.956, 7.492], [6.408, 2.397, 4.502], [7.488, 9.369, 8.144], [0.208, 4.843, 4.757], [3.316, 6.012, 9.192], [3.283, 10.765, 3.088], [7.998, 0.985, 0.303], [2.451, 0.853, 0.217], [0.523, 10.082, 4.02], [9.146, 6.899, 2.073], [11.402, 1.3, 1.712], [2.426, 1.265, 9.385], [11.51, 5.186, 1.924], [0.871, 6.973, 8.689], [7.759, 4.379, 8.771], [7.405, 7.903, 4.313], [8.045, 6.175, 10.961], [3.753, 9.773, 0.696], [8.274, 1.5, 6.981]], "Si": [[2.907, 9.583, 2.066], [2.14, 1.955, 10.827], [7.331, 0.135, 10.805], [2.45, 7.366, 8.879], [10.739, 1.383, 3.201], [0.149, 9.293, 2.684]]}}, "structure_relaxed_by_dft": {"cubic_cell_side_angstrom": 11.797, "positions_angstrom": {"Ba": [[10.576, 11.283, 11.725], [10.267, 1.793, 8.733], [5.152, 0.157, 1.165]], "Hf": [[9.451, 5.279, 9.643], [8.025, 11.31, 7.372], [3.914, 4.177, 0.79], [1.726, 11.766, 7.805], [4.808, 3.515, 3.708]], "La": [[4.219, 7.469, 0.117], [9.964, 5.211, 3.657], [11.393, 5.919, 6.776], [1.383, 2.829, 5.826], [7.769, 1.809, 2.786], [10.878, 11.137, 5.63], [7.9, 8.593, 10.298], [7.186, 3.202, 11.262], [5.868, 5.742, 9.205], [2.059, 1.15, 2.597], [5.049, 11.699, 4.887], [2.235, 8.865, 5.296], [5.112, 9.197, 7.79], [10.881, 7.24, 0.692], [4.697, 1.439, 8.337], [5.199, 7.296, 3.98], [2.521, 10.598, 10.641], [7.338, 3.713, 6.46], [8.302, 7.726, 6.469], [1.252, 4.726, 9.738], [11.163, 9.053, 8.575], [1.863, 5.632, 3.031], [10.75, 3.468, 0.675], [3.813, 5.374, 6.593], [7.214, 5.992, 1.416], [8.217, 9.707, 3.234]], "O": [[10.718, 8.16, 6.351], [3.505, 10.817, 8.615], [0.222, 1.287, 4.234], [10.502, 9.629, 1.997], [2.524, 8.332, 10.215], [5.972, 7.846, 1.703], [8.322, 3.848, 1.49], [5.253, 3.634, 7.726], [4.514, 9.391, 5.405], [2.558, 3.341, 2.068], [4.031, 1.545, 3.654], [5.948, 11.586, 7.164], [5.474, 5.11, 11.538], [5.606, 7.946, 9.999], [1.021, 10.189, 6.838], [9.654, 0.243, 3.466], [0.643, 2.56, 10.866], [5.675, 4.962, 4.939], [9.338, 3.353, 10.671], [2.66, 5.726, 0.494], [1.311, 9.854, 1.551], [5.498, 2.891, 1.621], [1.72, 4.414, 7.428], [6.954, 10.499, 11.466], [3.071, 0.98, 6.615], [10.013, 10.92, 7.734], [0.583, 11.009, 9.534], [5.935, 6.903, 7.174], [3.153, 3.901, 4.803], [8.369, 11.785, 9.594], [9.991, 2.805, 3.292], [10.871, 4.412, 8.448], [9.413, 7.049, 8.636], [8.439, 10.398, 5.575], [10.21, 8.945, 10.834], [0.276, 1.122, 7.057], [4.544, 5.269, 2.509], [3.224, 3.196, 10.881], [6.052, 1.078, 10.437], [0.35, 7.718, 2.825], [11.073, 5.463, 10.964], [2.902, 6.721, 4.932], [6.66, 11.422, 3.128], [9.091, 5.41, 5.848], [3.142, 8.148, 2.645], [3.007, 7.967, 7.501], [6.448, 2.448, 4.501], [7.503, 9.391, 8.126], [0.202, 4.842, 4.779], [3.321, 6.026, 9.216], [3.284, 10.818, 3.086], [8.035, 1.003, 0.305], [2.472, 0.86, 0.221], [0.494, 10.095, 4.028], [9.174, 6.913, 2.111], [11.44, 1.286, 1.701], [2.445, 1.261, 9.412], [11.526, 5.184, 1.928], [0.869, 6.986, 8.709], [7.763, 4.413, 8.814], [7.405, 7.927, 4.327], [8.119, 6.235, 11.024], [3.764, 9.804, 0.696], [8.316, 1.508, 7.002]], "Si": [[2.909, 9.623, 2.068], [2.156, 1.962, 10.853], [7.361, 0.136, 10.841], [2.451, 7.385, 8.898], [10.777, 1.384, 3.191], [0.14, 9.315, 2.674]]}}, "run_times": ["melt and quench on the learned potential PET-MAD-S 1.6 (with VASP's single points, to correct its pressure), 6 runs (96 to 104 atoms): 8,862 to 11,194 s each on 4 vCPUs (AMD EPYC).", "r²SCAN+rVV10 relaxation in VASP, 6 runs (96 to 104 atoms): 633 to 12,178 s each on 16 vCPUs (AMD EPYC, Intel Xeon).", "r²SCAN response to a field in VASP, 4 runs (102 to 104 atoms): 2,116 to 5,273 s each on 16 vCPUs (AMD EPYC, Intel Xeon).", "r²SCAN+rVV10 force constants in VASP, 4 runs (102 to 104 atoms): 1,206 to 1,996 s each on 16 vCPUs (AMD EPYC).", "r²SCAN+rVV10 elastic constants in VASP, 6 runs (96 to 104 atoms): 1,924 to 6,174 s each on 16 vCPUs (AMD EPYC, Intel Xeon).", "HSE06 levels in VASP, 4 runs (102 to 104 atoms): 374 to 715 s each on 16 vCPUs (AMD EPYC, Intel Xeon).", "r²SCAN optical spectrum in VASP, 4 runs (102 to 104 atoms): 1,755 to 2,282 s each on 16 vCPUs (AMD EPYC)."]}